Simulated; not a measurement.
{"what": "the O 1s and Si 2p XPS lines at a defect", "defect": "interstitial O", "place": "0.3 Å into the Si₀.₇₅Ge₀.₂₅ from interface 1, strained Si₀.₇₅Ge₀.₂₅(110) under SiO₂", "stack": "SiO₂ on strained Si₀.₇₅Ge₀.₂₅(110)", "model": "The clean cell has 231 atoms and is 10.9 × 11.5 Å in the plane. It repeats 19 Å of Si₀.₇₅Ge₀.₂₅ and 12 Å of amorphous SiO₂, with no vacuum. In the plane the Si₀.₇₅Ge₀.₂₅ has r²SCAN's lattice constant of Si (a = 5.444 Å). The alloy has its share of Ge in each plane, at random, but its atoms that bond to the film's anions are all Si, and so are those that bear H. Its band edges are those of a 16-atom cell, which in r²SCAN lay within 0.06 eV (about 10% of the gap) of the mean of six random 64-atom ones. The film is one small, fully bonded network of about 2.3 g/cm³, which stands in for the glass. The channel's atoms with one, two and three bonds to O number 10, 1 and 0 at interface 1, and 10, 0 and 0 at interface 2. The cell has the bonds of a model of SiO₂ on Si(110). That is one of 48 networks that were annealed by switching bonds under a model of springs, with six H atoms on chosen sorts of site. The learned potential PET-MAD relaxed the lowest, and r²SCAN chose among eight for a low energy, a clean gap, a small field in the channel and a usual density. The cell was aged until 47 anneals and pushes with PET-MAD proposed nothing that r²SCAN put 0.01 eV lower. r²SCAN then relaxed its atoms and its period. A real interface has many local structures, and this is only one.", "method": "XPS binding energies by ΔSCF in VASP 6.6.1, with plane waves to 420 eV and PAW potentials, in the screened hybrid HSE06, the meta-GGA r²SCAN and the GGA PBEsol, each self-consistent. A binding energy is the total energy with one core electron taken from one atom, less the ground state's, with the atoms held. The valence electrons relax about the hole. The hole is spherical and has no spin, and the other core electrons are frozen, so there are no multiplets, spin–orbit splittings, satellites or widths. The structures were relaxed beforehand in our DFT code's HSE06. The runs have the one k-point (¼, ¼, ¼). The electron leaves the cell, and the hole's periodic images are removed by this study's own solution of Komsa and Pasquarello's model, with the layers' calculated optical permittivities. That leaves a lone hole at its nearest interface, with the thick layer on each side going on for ever, and with any layer of under 8.5 Å between them as it is. No layer has free carriers. The defect has the lowest form that a search found near its site, from starts that were built by rule or proposed by learned potentials. It's named as it was built, and its bonds show what it became. Only a few of the added and near atoms have a hole. Most near ones were picked for a bond to an added atom or for the largest change of their potential in our DFT code, so they aren't typical. Each charge has the spin that a search for lower electronic states found in our DFT code, and keeps it with the hole. Of the charges that stayed at the defect, those given are up to three that HSE06 has lowest as the Fermi level crosses the gap of Si₀.₇₅Ge₀.₂₅, with the one at its top, and the neutral one of a bare O vacancy. None under −4 was tried, and those over +4 only for some impurities and added protons. The defect's own images are removed by that model too, with static permittivities, and its cell is lined up with the clean stack at the far atoms. The PAW files are Ge_d_GW, H, O and Si_GW. VASP's warning from BRMIX comes once, as a charged cell's run starts from neutral atoms' densities, and is harmless there. Where mixing didn't settle, a run went on by direct minimisation, and any error from FEXCP is that first try's.", "known_errors": "Against measurements, this study's HSE06 values (r²SCAN's at metals) were off on average by 0.32 eV (28.4%) in 55 shifts of atoms at interfaces or defects (with the right sign in 50 of the 51 of 0.3 eV or more), 0.33 eV (12.1%) in 16 shifts between layers (with the right sign in 16 of the 16 of 0.3 eV or more) and 0.42 eV (42% of a typical shift of 1 eV) in 38 lines counted from another element's or from a metal's Fermi level. Our marks are 25% with nine right signs in ten for each of the first two groups, and 0.5 eV for the third. By those, the first misses. Without GeO₂'s values, whose miss led us to change Ge's PAW file, the first group was 0.29 eV (26.6%) off, and the first misses. 49 more measured values have no calculated one. A measured peak's assignment to a bonding is itself often inferred, and some were measured on another shell, as Ga's and Ge's 3d. Of the shifts in the first two groups, O's 12 were 0.50 eV (32.1%) off; Si's 36 were 0.20 eV (10.8%) off. As a test of the frozen core, HSE06's shifts between gas molecules were set against all-electron ΔSCF in PySCF: O 1s was, on average over 15 shifts, 0.02 eV (1%) off; Si 2p was, on average over 5 shifts, 0.26 eV (12%) too large. In r²SCAN, a cell of twice the area moved six shifts in three clean stacks by up to 0.04 eV (4% of a shift of 1 eV), and a 4 × 4 mesh of k-points by up to 0.01. A shift between two layers includes this model's interface dipole. Its error can only be judged from the band offsets, which have the functional's own error too. Over this study's defects the size checks average 0.02, 0.03 and 0.07 eV at charges 0, ±1 and ±2 (about 9, 3 and 6% of the initial-state changes), though far-reaching forms have none. At ±3 and ±4, where few have one, the correction for the defect's images averages 0.4 eV (25%). No higher charge has one, so those are the least sure. ", "conventions": "A shift is positive where the binding energy is higher, and counts from a layer's mean line in the clean stack: O 1s from that of the amorphous SiO₂ and Si 2p from that of the Si₀.₇₅Ge₀.₂₅. A mean line is that of the layer's regular inner atoms, with their mean initial state and the mean screening of up to three of them. A shift's initial-state part is that of the core's Kohn–Sham level in the ground state, and its final-state part is the rest, which comes from how the hole is screened. Each binding energy is calculated as a difference from the same line in a gas, and put on an absolute scale by the measured O 1s at 539.9 eV in H₂O (as given in Huang, J. Chem. Theory Comput., 20, 7990, 2024) and Si 2p at 107.3 eV in SiH₄ (as given in Ozaki, arXiv:1607.05544, 2016). A shift uses no measured value. The valence edge of Si₀.₇₅Ge₀.₂₅ is its bulk's, at the layer's middle in the clean stack, in each functional's own bands, and a crystal's includes spin–orbit coupling. Its distance from this cell's last filled level is our DFT code's, with r²SCAN's for PBEsol. A measurement from the Fermi level is higher by that level's height over the edge. An IAO charge is an atom's charge in our DFT code's intrinsic atomic orbitals, in HSE06, without the hole. Atoms keep their numbers in the clean stack. A depth counts from the plane that divides two layers, which an interface's own atoms can lie on either side of. Both interfaces are strained Si₀.₇₅Ge₀.₂₅(110) under SiO₂. Added atoms follow the last. A change is an atom's binding energy with the defect, less its own in the clean stack. Places in Å count from the defect's centre, with z across the layers. A size check is what a cell of twice the area, relaxed again, would add to a line's initial-state part, going by the potential at that atom in our DFT code's HSE06. The values don't include it.", "mean_lines_of_the_clean_stack": [{"line": "Si 2p", "layer": "Si₀.₇₅Ge₀.₂₅", "inner_atoms": 54, "of_which_a_hole_counts_in_the_mean": 1, "shift_eV": "the zero", "Si 2p binding energy from the valence edge of Si₀.₇₅Ge₀.₂₅, eV": {"HSE06": 99.41, "r²SCAN": 99.53, "PBEsol": 99.83}, "standard_deviation_of_their_initial_state_shifts_in_PBEsol_eV": 0.06, "slope_of_the_layer's_initial_state_shifts_along_z_in_PBEsol_eV_per_nm": 0.01, "part of the line that is screening by the other layers, in the continuum model, eV": 0.02}, {"line": "Si 2p", "layer": "amorphous SiO₂", "inner_atoms": 17, "of_which_a_hole_counts_in_the_mean": 3, "shift_eV": {"HSE06": 3.91, "r²SCAN": 4.02, "PBEsol": 3.64}, "Si 2p binding energy from the valence edge of Si₀.₇₅Ge₀.₂₅, eV": {"HSE06": 103.31, "r²SCAN": 103.55, "PBEsol": 103.47}, "standard_deviation_of_their_initial_state_shifts_in_PBEsol_eV": 0.13, "slope_of_the_layer's_initial_state_shifts_along_z_in_PBEsol_eV_per_nm": 0.03, "part of the line that is screening by the other layers, in the continuum model, eV": -0.26}, {"line": "O 1s", "layer": "amorphous SiO₂", "inner_atoms": 34, "of_which_a_hole_counts_in_the_mean": 3, "shift_eV": "the zero", "O 1s binding energy from the valence edge of Si₀.₇₅Ge₀.₂₅, eV": {"HSE06": 532.33, "r²SCAN": 532.63, "PBEsol": 532.78}, "standard_deviation_of_their_initial_state_shifts_in_PBEsol_eV": 0.12, "slope_of_the_layer's_initial_state_shifts_along_z_in_PBEsol_eV_per_nm": 0.03, "part of the line that is screening by the other layers, in the continuum model, eV": -0.22}], "the_same_atoms_in_the_clean_stack": [{"atom": "Si109", "place": "0.9 Å into the Si₀.₇₅Ge₀.₂₅ from interface 1", "bonds_angstrom": {"O197": 1.644, "Si118": 2.342, "Si100": 2.371, "Si112": 2.381}, "iao_charge": 0.52, "Si 2p shift, eV": {"HSE06": 0.88, "r²SCAN": 0.87, "PBEsol": 0.76}, "parts_of_PBEsol's_shift_eV": {"initial_state": 0.37, "final_state": 0.39}}, {"atom": "Si112", "place": "1.0 Å into the Si₀.₇₅Ge₀.₂₅ from interface 1", "bonds_angstrom": {"O161": 1.648, "Si119": 2.343, "Si109": 2.381, "Ge101": 2.411}, "iao_charge": 0.53, "Si 2p shift, eV": {"HSE06": 0.84, "r²SCAN": 0.84, "PBEsol": 0.74}, "parts_of_PBEsol's_shift_eV": {"initial_state": 0.4, "final_state": 0.34}}, {"atom": "O197", "place": "0.5 Å into the amorphous SiO₂ from interface 1", "bonds_angstrom": {"Si154": 1.62, "Si109": 1.644}, "bond_angles_degrees": [151], "iao_charge": -0.91, "O 1s shift, eV": {"HSE06": -0.96, "r²SCAN": -0.98, "PBEsol": -0.98}, "parts_of_PBEsol's_shift_eV": {"initial_state": 0.06, "final_state": -1.04}}], "with_the_defect": [{"charge": "0", "net_spin_moment_mu_B": 0, "Fermi levels at which our DFT code's HSE06 has it lowest of the charges that stayed at the defect, in eV over the valence edge of Si₀.₇₅Ge₀.₂₅ where that layer comes nearest, in a gap of 0.9 eV": [0.0, 0.9], "place": "0.3 Å into the Si₀.₇₅Ge₀.₂₅ from interface 1", "new_bonds_angstrom": {"Si109–O232": 1.62, "Si112–O232": 1.61}, "broken_bonds_angstrom": {"Si109–Si112": 3.0}, "atoms_with_a_hole": [{"atom": "O232", "which": "added", "place": "0.3 Å into the Si₀.₇₅Ge₀.₂₅ from interface 1", "bonds_angstrom": {"Si112": 1.614, "Si109": 1.625}, "bond_angles_degrees": [136], "iao_charge": -0.89, "O 1s shift, eV": {"HSE06": -1.17, "r²SCAN": -1.16, "PBEsol": -1.15}, "parts_of_PBEsol's_shift_eV": {"initial_state": 0.08, "final_state": -1.23}, "size_check_eV": 0.0}, {"atom": "Si109", "which": "bonded to the added O", "place": "0.8 Å into the Si₀.₇₅Ge₀.₂₅ from interface 1", "bonds_angstrom": {"O197": 1.615, "O232": 1.625, "Si118": 2.308, "Si100": 2.351}, "iao_charge": 1.03, "Si 2p shift, eV": {"HSE06": 1.5, "r²SCAN": 1.53, "PBEsol": 1.34}, "parts_of_PBEsol's_shift_eV": {"initial_state": 0.57, "final_state": 0.77}, "change_eV": {"HSE06": 0.62, "r²SCAN": 0.66, "PBEsol": 0.58}, "parts_of_PBEsol's_change_eV": {"initial_state": 0.19, "final_state": 0.39}, "size_check_eV": 0.01}, {"atom": "Si112", "which": "bonded to the added O", "place": "0.9 Å into the Si₀.₇₅Ge₀.₂₅ from interface 1", "bonds_angstrom": {"O232": 1.614, "O161": 1.619, "Si119": 2.314, "Ge101": 2.378}, "iao_charge": 1.05, "Si 2p shift, eV": {"HSE06": 1.42, "r²SCAN": 1.47, "PBEsol": 1.29}, "parts_of_PBEsol's_shift_eV": {"initial_state": 0.55, "final_state": 0.74}, "change_eV": {"HSE06": 0.58, "r²SCAN": 0.62, "PBEsol": 0.54}, "parts_of_PBEsol's_change_eV": {"initial_state": 0.15, "final_state": 0.39}, "size_check_eV": 0.02}, {"atom": "O197", "which": "2.5 Å from the defect's centre", "place": "0.4 Å into the amorphous SiO₂ from interface 1", "bonds_angstrom": {"Si154": 1.602, "Si109": 1.615}, "bond_angles_degrees": [166], "iao_charge": -0.92, "O 1s shift, eV": {"HSE06": -0.8, "r²SCAN": -0.79, "PBEsol": -0.8}, "parts_of_PBEsol's_shift_eV": {"initial_state": 0.03, "final_state": -0.83}, "change_eV": {"HSE06": 0.16, "r²SCAN": 0.18, "PBEsol": 0.18}, "parts_of_PBEsol's_change_eV": {"initial_state": -0.03, "final_state": 0.21}, "size_check_eV": -0.02}], "near_atoms_angstrom": {"O232": [0.0, 0.0, 0.0], "Si112": [-0.68, 1.31, -0.65], "Si109": [0.87, -1.25, -0.55], "O197": [1.84, -1.61, 0.69], "O161": [-1.82, 1.78, 0.4], "Si118": [-0.72, -2.92, -0.67], "O193": [-1.58, -2.69, 0.72], "Si119": [0.9, 3.0, -0.75], "Ge101": [-2.0, 0.97, -2.6], "Si100": [2.16, -0.94, -2.5], "O177": [-2.02, -0.92, 2.69], "O186": [1.8, 3.03, 0.64], "Si155": [-2.67, -1.93, 1.62], "O170": [-3.65, -1.04, 0.69], "Si154": [2.72, -2.33, 1.82], "Si137": [-2.33, 3.14, 1.11], "H121": [3.96, 0.91, 0.58]}, "PBEsol's initial-state changes of the near atoms' lines, with no hole, eV": {"Si112 2p": 0.15, "Si109 2p": 0.19, "O197 1s": -0.03, "O161 1s": -0.06, "Si118 2p": -0.16, "O193 1s": 0.01, "Si119 2p": -0.08, "Ge101 2p": -0.07, "Si100 2p": -0.06, "O177 1s": 0.03, "O186 1s": 0.02, "Si155 2p": 0.02, "O170 1s": 0.02, "Si154 2p": 0.07, "Si137 2p": -0.04}}], "agreement_of_the_functionals_on_the_changes": {"margin": 0.1, "all methods": {"on_each_atom's_sign": {"agree": 3, "disagree": 0}, "on_each_pair's_order": {"agree": 2, "disagree": 0, "too_close_to_tell": 1}}, "r²SCAN against HSE06": {"on_each_atom's_sign": {"agree": 3, "disagree": 0}, "on_each_pair's_order": {"agree": 2, "disagree": 0, "too_close_to_tell": 1}, "mean_difference": 0.0333, "mean_absolute_difference_as_percent_of_the_mean_size": 7.4, "mean_absolute_difference_in_changes_between_atoms_as_percent_of_their_mean_size": 4.3}, "PBEsol against HSE06": {"on_each_atom's_sign": {"agree": 3, "disagree": 0}, "on_each_pair's_order": {"agree": 2, "disagree": 0, "too_close_to_tell": 1}, "mean_difference": -0.02, "mean_absolute_difference_as_percent_of_the_mean_size": 7.4, "mean_absolute_difference_in_changes_between_atoms_as_percent_of_their_mean_size": 13.0}}, "median minutes for one hole on 32 CPUs, with each functional starting from the last one's orbitals": {"PBEsol": 4.0, "r²SCAN": 5.2, "HSE06": 23.9}, "run_times": ["single points of the ground state in VASP, in PBEsol, then r²SCAN, then HSE06, 2 runs (231 to 232 atoms): 2,427 to 3,696 s each on 32 vCPUs (AMD EPYC).", "single points with a core hole in VASP, in PBEsol, then r²SCAN, then HSE06, 14 runs (231 to 232 atoms): 1,344 to 2,931 s each on 32 vCPUs (AMD EPYC, Intel Xeon)."]}